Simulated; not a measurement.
{"step": "CH2NH2* → CH2* + NH2*", "face": "HfSi(210)", "about": "Part of a network of reactions for the thermal atomic layer deposition of HfSi on itself. The slab was cut from the crystal at rev-vdW-DF2's lattice (a = 6.878, b = 3.778, c = 5.234 Å), and is 6.0 Å thick, with its lowest 42% of atoms held and Si outermost. In rev-vdW-DF2 it had the lowest surface energy of 39 endings of 9 low-index faces that aren't polar, each in its smallest cell, at chemical potentials midway between those of the film's equilibria with its two neighbouring solids. In rev-vdW-DF2's tests of this slab with Cl, CO and an adatom, a finer k-mesh than the energies' moved an energy of adsorption by up to 0.004 eV (0.2%), a wider cell (where the site was the same) by 0.009 eV (0.5%), and more held layers by 0.07 eV (4.1%), where the percentages are of those energies' mean size.", "method": "Plane-wave PAW DFT in our DFT code. rev-vdW-DF2 made the structures and vibrations, from starts that learned potentials proposed, and r²SCAN+rVV10, optB88-vdW and RPBE are single points on those structures. optB88-vdW is close kin to rev-vdW-DF2, so their agreement shows little, and RPBE has no dispersion, so it binds large fragments too weakly. A star marks what is adsorbed. Each fragment is alone in its cell on a clean face, where a film that grows is crowded and rough. Energies are electronic, with no zero-point energy unless they say so. The slab is Hf24Si24, with its lowest 20 atoms held, in a cell of 1.07 nm² by 22.5 Å, with a dipole correction. Its k-mesh is 2×2 shifted for structures and 3×3 for energies, which are extrapolated from a Gaussian smearing of 0.2 eV. Each energy had a search for lower electronic states. rev-vdW-DF2's also tested for a magnet, and the other methods have spin only where it found one. Wavenumbers are with the slab held still, so by the reduced mass the stretch of a bond to one of its atoms is too low, by up to about half where that atom is much the lighter. Reactants and products are each at their lowest found, and apart, from runs that aren't among those timed here. Atoms count as bonded within 1.22 times the sum of their covalent radii plus 0.1 Å, and hollows of different stacking aren't told apart.", "search": "The learned potential PET-MAD began 18 scans and 40 guesses with the bonds half made, and refined the lowest, which it also tried at 24 other places. Another learned potential climbed from 32 copies of the lowest tops. DFT tried 4 of the lowest paths, and a lower one may exist. Moves between sites and conformers are taken to be faster than the step. One calculator jumped between all these structures, which is the likely cause of any warning on its trajectory's energy.", "known_errors": ["Against 15 barriers of small molecules on Ru, Rh, Ir and NiAl, derived from measurements (three are those of functionals that match molecular beams, one of them RPBE), the mean absolute error was 0.41 eV (46% of the mean size) in rev-vdW-DF2, 0.50 (55%) in r²SCAN+rVV10, 0.35 (39%) in optB88-vdW and 0.16 (18%) in RPBE. On average rev-vdW-DF2 put the 7 from the gas 0.56 eV (77%) too low, the 5 splittings on the surface 0.29 eV (31%) too low and the 3 recombinations 0.28 eV (22%) too high. In rev-vdW-DF2, 29 differences between them of over 0.2 eV (0.87 on average) were 58% off, and 86% had the right sign. So rev-vdW-DF2 missed our pass mark (0.2 eV and 25%, with differences under 50% off and 85% right in sign). RPBE met it. Trends between faces are barely tested. No measured case had a halogen, a precursor or a large ligand, or was on Mo or a silicide.", "A random 162 steps were searched again on PET-MAD alone, about three times as hard and from another seed. In rev-vdW-DF2 its top was over 0.1 eV lower (about 14% of a typical barrier) in 24, and that much higher in 11. Only 10 of the lower ones were converged saddles that lead to the products, and those were at most 0.5 eV lower.", "As a test of the program alone, VASP made r²SCAN+rVV10 single points on the same structures for 1099 steps of smaller fragments without spin. Its barriers differed from our DFT code's by a mean 0.004 eV (0.6% of their mean size), and by at most 0.03."], "outcome": "The top is a saddle that was converged on DFT's forces, with a negative curvature along its mode. DFT relaxations from its two sides gave the structures before and after it. Those could stop at 0.05 eV/Å, so either may be a shelf and no true minimum.", "top_above_the_reactants_eV": {"rev-vdW-DF2": 0.98, "r²SCAN+rVV10": 1.07, "optB88-vdW": 0.91, "RPBE": 0.97, "range": "0.16 eV, 16% of their mean size (0.16 eV without RPBE)"}, "reaction_energy_eV": {"rev-vdW-DF2": -0.77, "r²SCAN+rVV10": -0.84, "optB88-vdW": -0.79, "RPBE": -0.61, "range": "0.23 eV, 31% of their mean size (0.07 eV without RPBE)", "signs": "agree"}, "rates": {"about": "By transition-state theory, at kT/h over the highest in free energy of the top and the two sides, with no tunnelling, diffusion or count of equivalent paths. Where two fragments meet, a constant is per site, and is to be multiplied by both coverages. The adsorbate's atoms vibrate harmonically on a rigid slab, with imaginary modes and those under 50 cm⁻¹ raised to that, which understates the entropy of what is loosely bound.", "°C": [200, 300, 400], "forward": {"rev-vdW-DF2_zero_point_change_to_the_top_eV": -0.14, "rev-vdW-DF2_prefactor_over_the_top_at_300_°C_per_s": "1.4e+13", "log10_rate_constant_per_s": {"rev-vdW-DF2": [4.1, 5.8, 7.0], "r²SCAN+rVV10": [3.2, 5.0, 6.3], "optB88-vdW": [4.9, 6.4, 7.5], "RPBE": [4.3, 5.9, 7.1], "range": [1.7, 1.4, 1.2], "range_without_RPBE": [1.7, 1.4, 1.2]}}, "backward": {"rev-vdW-DF2_zero_point_change_to_the_top_eV": -0.01, "rev-vdW-DF2_prefactor_over_the_top_at_300_°C_per_s": "2.8e+13", "log10_rate_constant_per_s": {"rev-vdW-DF2": [-5.1, -1.8, 0.5], "r²SCAN+rVV10": [-6.9, -3.3, -0.7], "optB88-vdW": [-4.6, -1.4, 0.9], "RPBE": [-3.2, -0.3, 1.8], "range": [3.7, 3.0, 2.5], "range_without_RPBE": [2.3, 1.9, 1.6]}}}, "in_rev-vdW-DF2": {"apart": {"CH2NH2*": "C to 2 Hf; N to 1 Hf", "CH2*": "C to 2 Hf and 1 Si", "NH2*": "N to 2 Hf"}, "along_the_path": {"before": {"eV_against_the_top_on_the_structures_mesh": -0.98, "parting_C1–N4_Å": 1.48, "bonded": "C to 2 Hf; N to 1 Hf"}, "top": {"eV_against_the_top_on_the_structures_mesh": 0.0, "parting_C1–N4_Å": 2.22, "bonded": "C to 2 Hf; N to 1 Hf"}, "after": {"eV_against_the_top_on_the_structures_mesh": -0.99, "parting_C1–N4_Å": 3.47, "bonded": "C to 2 Hf and 1 Si; H to 1 Hf; N to 1 Hf"}}, "at_the_top": {"bonds_to_the_slab_Å": {"C1–Hf(s)": [2.26, 2.74], "N4–Hf(s)": [2.1]}, "own_bonds_Å": {"C1–H2": 1.09, "C1–H3": 1.11, "N4–H5": 1.02, "N4–H6": 1.02}, "bader_charge_e": -0.86, "bader_charges_e": {"C1": -0.52, "H2": 0.01, "H3": 0.02, "N4": -1.11, "H5": 0.37, "H6": 0.36}, "work_function_eV": {"clean": 4.4, "with_it": 3.98}, "d_band_centre_of_the_bonded_atoms_when_clean_eV": 1.42, "largest_move_of_a_slab_atom_Å": 0.3, "wavenumbers_cm-1": "338i 114 133 171 369 467 492 518 564 638 748 931 1312 1477 2901 3037 3395 3493", "structure_Å": "C1 0.00 0.00 1.24; H2 -0.57 -0.80 1.71; H3 0.68 0.45 1.98; N4 -1.65 1.31 1.92; H5 -1.10 1.91 2.54; H6 -2.23 0.69 2.50; Hf(s) 1.03 0.22 -0.76; Hf(s) -1.81 1.51 -0.16"}}, "run_times": ["a search for a fragment's poses with the learned potential PET-MAD (54 atoms): 81 s on 16 vCPUs (AMD EPYC).", "a search for a step's saddles with the learned potential PET-MAD (54 atoms): 798 s on 16 vCPUs (AMD EPYC).", "rev-vdW-DF2 search for a saddle and its ends in our DFT code, with the learned potential PET-MAD choosing the steps, 2 runs (54 atoms): 451 to 2,647 s each on 16 vCPUs (AMD EPYC, Intel Xeon).", "rev-vdW-DF2 relaxation of a slab in our DFT code (48 atoms): 69 s on 16 vCPUs (Intel Xeon).", "rev-vdW-DF2 single point on a slab in our DFT code, with a search for lower electronic states, 3 runs (48 to 54 atoms): 25 to 344 s each on 16 vCPUs (Intel Xeon).", "r²SCAN+rVV10 single point on a slab in our DFT code, with a search for lower electronic states, 2 runs (48 to 54 atoms): 90 to 105 s each on 16 vCPUs (AMD EPYC).", "optB88-vdW single point on a slab in our DFT code, with a search for lower electronic states, 2 runs (48 to 54 atoms): 32 to 50 s each on 16 vCPUs (AMD EPYC).", "RPBE single point on a slab in our DFT code, with a search for lower electronic states, 2 runs (48 to 54 atoms): 24 to 30 s each on 16 vCPUs (AMD EPYC).", "searches for saddles and their ends with a learned potential, and not DFT (54 atoms): 11 s on one shared H100.", "rev-vdW-DF2 force constants of an adsorbate by finite differences in our DFT code (54 atoms): 307 s on 16 vCPUs (AMD EPYC)."]}